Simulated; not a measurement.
{"formula": "CdGaAsS", "space_group": "R3m", "property": "vacancy", "of": {"defect": "As vacancy", "charge": 0}, "method": {"name": "r²SCAN supercell, relaxed in a fixed cell", "program": "dft", "known_error": "In 25 pure metals the vacancy's energy was 0.3 eV from the measured one on average and up to 1.1 eV off, and five vacancies other than O's in compounds with a gap were 0.2 to 1.1 eV too low; no alloy or metallic compound was checked, and of magnetic compounds only two oxides, whose O vacancies were 0.3 and 0.9 eV too high."}, "notes": ["It is in a supercell of 64 atoms that repeats every 11.5 Å.", "In the compound the chemical potential of As is at most its element's, and wherever it is lower, the vacancy costs less by as much.", "Only the neutral defect was calculated, though in a crystal with a gap a charged one may cost less."], "structure": {"cell": {"a": 4.05, "c": 20.212}, "sites": [["Cd", "3a", 0, 0, 0], ["Ga", "3a", 0, 0, 0.4996], ["As", "3a", 0, 0, 0.8709], ["S", "3a", 0, 0, 0.3844]], "relaxed_in": "r²SCAN", "starting_structure": "a calculated one, made by putting other elements into a structure from the Materials Project or the Crystallography Open Database and relaxing it with the learned potential PET-OMat"}, "values": {"formation_energy_with_its_atom_put_in_its_element_eV": 3.61, "the_same_with_no_atom_moved_eV": 4.02, "element_as": "black As (space group Cmce, not its usual form)", "change_of_net_moment_muB": null}, "ground_state": {"method": "r²SCAN", "program": "dft", "energy_above_hull_meV_per_atom": 12, "magnetic_order": "none"}, "notes_on_the_results": {"notes": ["The energy with no atom moved is rough, since it adds the gain by relaxing as found on the relaxation's coarser k-points. In the unrelaxed cell, electrons or holes crowd the bands, for which our own rough estimate has taken 0.19 eV off. Without such corrections, relaxing gains 0.60 eV.", "Relaxing moves the nearest atoms: 3 Ga by between 0.09 Å inwards and 0.50 Å outwards; 1 Cd by 1.20 Å inwards. The distances that shorten by 0.4 Å or more, to under 3.6 Å, are 2 Cd–Ga from 4.11 to 2.87 Å.", "It has no moment in this cell, where both spins share an odd number of electrons equally, though a lone vacancy would have at least one unpaired. The crystal's gap in r²SCAN is 1.00 eV, and the vacancy leaves 1.0 electrons in levels about 0.2 eV under the conduction band. In so small a cell, the vacancy's energy can lie 0.5 eV from a lone one's.", "The final run's finer k-points raised the vacancy's energy by 0.09 eV, which is included. A learned potential (PET-OMat) gave DFT its first guess. It also pushed the atoms around this vacancy to look for other minima, and the lowest that it reached in that way led DFT to the form that counts. Such a search can miss a still lower one. Also relaxed: the same site from its first guess, 0.06 eV higher (its largest move is Cd's 2.10 Å, its shortest new contact is Cd–Ga at 2.82 Å and its highest filled level lies about 0.6 eV above the valence band).", "The remaining notes are on the crystal's structure and ground state.", "At its size, the gap in r²SCAN is typically 20 to 40% too narrow, by our tests, and can be under half the real one."]}, "run_times": {"this_property": ["The learned potential PET-OMat, relaxations of a supercell with a vacancy (63 atoms, 1 defect position): 43 s on 16 vCPUs (AMD EPYC).", "r²SCAN relaxation in a fixed cell, 6 runs (2×2×2 k-mesh): from 37 s (63 atoms, spin-polarised, 2 steps) to 76 s (63 atoms, 14 steps) on 16 vCPUs (AMD EPYC), summing to 5.3 min.", "r²SCAN single point, 9 runs (63 atoms): from 21 s (2×2×2 k-mesh) to 79 s (32 k-points, spin-polarised) on 16 vCPUs (AMD EPYC), summing to 6.7 min.", "r²SCAN single point (4 atoms, 128 k-points): 4 s on 4 vCPUs (AMD EPYC).", "Together these used 3.4 vCPU-hours.", "Its runs, timed or not, include those on the perfect crystal, but not any shared ones behind its element's energy."]}}